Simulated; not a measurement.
{"formula": "Ca5PtGe2", "space_group": "I4/mcm", "property": "electric field gradients and quadrupole couplings", "method": {"name": "r²SCAN", "program": "dft", "known_error": "These runs use's own PAW data, which differ from the ground state's."}, "notes": ["The gradients are for atoms at rest. Vzz is the tensor's principal value of largest size. A coupling is the size of eQVzz/h, for the isotope's tabulated quadrupole moment Q (Stone, IAEA, INDC(NDS)-0833, 2021). A site's number counts its element's sites in the structure's order.", "Spin–orbit coupling is left out, which can move the gradients at and beside Pt. In our tests it moved some heavy elements' by next to nothing, and Bi's in Bi₂Se₃ by over half.", "We haven't compared a gradient at Pt with measurement, so the known error doesn't cover it."], "caution": "Some of these results are doubtful; see the notes after them.", "structure": {"cell": {"a": 7.595, "c": 14.722}, "sites": [["Ca", "4c", 0, 0, 0], ["Ca", "16l", 0.1767, 0.6767, 0.1448], ["Pt", "4a", 0, 0, 0.25], ["Ge", "8h", 0.382, 0.882, 0]], "relaxed_in": "r²SCAN", "starting_structure": "a calculated one from the Alexandria database"}, "values": {"sites": {"Ca1": {"Vzz_1e21_V_per_m2": 5.13, "asymmetry": 0.0, "isotope": "43Ca", "quadrupole_coupling_size_MHz": 5.06, "highest_NQR_line_MHz": 1.08}, "Ca2": {"Vzz_1e21_V_per_m2": 0.72, "asymmetry": 0.01, "isotope": "43Ca", "quadrupole_coupling_size_MHz": 0.709, "highest_NQR_line_MHz": 0.152}, "Pt": {"Vzz_1e21_V_per_m2": -1.87, "asymmetry": 0.0, "Vzz_axis": "along c"}, "Ge": {"Vzz_1e21_V_per_m2": -8.77, "asymmetry": 0.98, "isotope": "73Ge", "quadrupole_coupling_size_MHz": 41.6, "highest_NQR_line_MHz": 6.36}}}, "ground_state": {"method": "r²SCAN", "program": "dft", "energy_above_hull_meV_per_atom": 83, "magnetic_order": "none"}, "notes_on_the_results": {"notes": ["At Pt, a coarser mesh of k-points changes the gradient by 12%.", "By Löwdin's projections in the DFT code, Pt's d orbitals hold 9.28 electrons, and dxy + dx²−y² − (dxz + dyz)/2 − dz² is −0.02, with z along the axis of Vzz. These counts move charge from anions to cations, so they compare only between sites with like neighbours, and to about 0.03 electron. A positive imbalance makes Vzz more positive, but uneven p orbitals, which aren't counted, often outweigh it.", "The gradient at Pt is what is left of large parts that cancel.", "At Ca1, Ca2 and Ge, a coarser mesh of k-points may change the gradient by up to a quarter, or by 0.04 × 10²¹ V/m² where it is small.", "Where the asymmetry is near 1, Vzz's sign and axis say little."]}, "run_times": {"this_property": ["r²SCAN single point with electric field gradients (16 atoms, 432 k-points): 2.2 min on 4 vCPUs (Intel Xeon).", "r²SCAN single point with electric field gradients on a coarser k-mesh as a check (16 atoms, 200 k-points): 34 s on 4 vCPUs (Intel Xeon).", "r²SCAN single point (16 atoms, 200 k-points): 48 s on 4 vCPUs (Intel Xeon).", "Together these used 14 vCPU-minutes."]}}